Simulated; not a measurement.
{"formula": "Cs2ReCl6", "space_group": "Fm-3m", "property": "magnetic ground state among collinear orders", "method": {"name": "r²SCAN+rVV10", "program": "dft", "known_error": "On insulators without a U in our tests, it told rightly whether a magnet has a net moment or is an antiferromagnet in 124 of 135, missed measured ordered moments by 0.4 μB on average, and gave an order to 9 of 22 that really have none. Its competing phases and elements may have used one too. Put on one zero, their energies agreed within 0.13 meV per atom in nine of ten, but about one magnetic run in fifty ended in another state."}, "notes": ["The moments are spins alone, and a site's is that within a sphere whose radius is about 0.4 of its atom's shortest bond. That holds only a third to three quarters of a 4d or 5d ion's spin.", "The values with spin–orbit coupling rest on a further run, with no atom moved and the spins started along c. All the others leave it out.", "Without a U, the gap in r²SCAN+rVV10 of a compound with moments on an open d shell can be several times too narrow.", "The magnetic orders were compared without spin–orbit coupling, which is strong on Re, and can change which is lowest."], "caution": "Some of these results are doubtful; see the notes after them.", "structure": {"cell": {"a": 10.168}, "sites": [["Cs", "8c", 0.25, 0.25, 0.25], ["Re", "4a", 0, 0, 0], ["Cl", "24e", 0.233, 0, 0]], "relaxed_in": "r²SCAN+rVV10", "starting_structure": "a measured one from the Crystallography Open Database"}, "values": {"magnetic_order": "antiferromagnetic", "kind_of_order_is_decided_in_this_method": true, "net_moment_μB_per_formula_unit": 0.0, "site_moments_μB": {"Re": [1.83, -1.83], "Cl": [0.05, -0.05]}, "with_spin_orbit": {"sizes_of_spin_moments_μB": {"Re": 1.79}}, "without_it_on_the_same_k_points": {"sizes_of_spin_moments_μB": {"Re": 1.83}}, "list_of_orders": [{"order": "the ground state's order (spins opposed in 2/3 of the Re–Re pairs at 7.19 Å)", "energy_meV_per_magnetic_atom": -7.6}, {"order": "spins opposed in half of the Re–Re pairs at 7.19 Å", "energy_meV_per_magnetic_atom": -5.7}, {"order": "parallel spins", "energy_meV_per_magnetic_atom": 0}, {"order": "no moments", "energy_meV_per_magnetic_atom": 1469}]}, "measured": ["The measured magnetic order is antiferromagnetic, from the magnetic susceptibility, on a polycrystal, at low temperature (Bertin et al., arXiv:2602.08665, 2026).", "A real order can be non-collinear, or repeat over a longer distance than any of the few arrangements that are calculated."], "ground_state": {"method": "r²SCAN+rVV10", "program": "dft", "energy_above_hull_meV_per_atom": 0}, "notes_on_the_results": {"notes": ["By their coarse meshes of k-points, the list's energies can be several meV off.", "Spins are opposed in 2/3 of the Re–Re pairs at 7.19 Å and in none at 10.17 Å. The spins form alternating (100) layers, 5.1 Å apart.", "This is the lowest state found from four collinear starts. The list's distances and energies, per Re, are from rougher runs with fewer k-points, on the structure relaxed from parallel spins. With the full k-points, and relaxed only where that promised a gain, this state lies 7.6 meV per Re below parallel spins. Relaxing this order promised next to no gain, so its structure is the one to which the parallel start relaxed. In the list, the state at +1469 is a metal."]}}